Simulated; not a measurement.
{"series": "Ga through openings in monolayer 1H-WSe₂", "what_changes": "the opening", "about": "These values are gathered from the members' own records, and the series may have further members that aren't given here. A pair of members is compared in the methods that have both. The methods disagree on it if two put it in opposite orders, each by more than any stated margin, and it's otherwise too close to tell if one is within that margin. Signs are counted likewise. A percentage is null where the mean size is within the margin. Agreement between methods doesn't show that they're right.", "quantities": [{"quantity": "the barrier for one neutral atom to pass through, from where it lands on the upper face (0 where it falls into the opening; a low one can hide a deep trap, as it leaves out the energy to get away), in eV", "methods_and_checks": ["Plane-wave PAW DFT in our DFT code, on a neutral, free-standing sheet. r²SCAN+rVV10 (in TaS₂ and NbS₂, rev-vdW-DF2) relaxed the minima and paths, which the learned potential PET-MAD-S 1.6 proposed, and the other functionals are single points at its structures. The barriers are unchecked, as we found no measured one for a metal's passage through a known opening. Against related measurements, mostly on supported sheets or bulk crystals, r²SCAN+rVV10 missed two of our marks. Taking a top under the free atom's energy plus 0.3 eV as passable, it gave 4 of 5 reported outcomes (3 of them inferred with DFT's help), but not the only one that was blocked, Au at bilayer silica. For K on graphene it gave a binding 46% (0.46 eV) stronger, and a height just over 7% lower, than those on graphite, against marks of 25% and 7%. It met our marks on 6 bond lengths in graphene's holes (1.2% off on average; 4 are EXAFS fits of N-doped carbon powders) and on adatoms' sites and magnetism (5 of 6 right, but not Co's site). The search can miss a lower path or minimum. A second one, with other random starts and twice the effort, moved 5 of 58 random cases' barriers by over 0.1 eV: one down by 0.4 eV (53%), and four up by 8 to 14%. Another learned potential led DFT to a barrier over 0.1 eV lower in 2 of 27 (by 4 to 5%), and to such a deeper minimum in 1 of 28 (by 7% of its binding). Cells about twice as large moved 10 barriers by 0.05 eV on average (1.5% of their mean, but 45% of the smallest), and their binding energies by up to 7%, though the cases that depend most on the k-mesh weren't among them. In 4 cases VASP, on the same structures, differed by up to 0.02 eV in the barrier (at most 8%) and up to 0.13 eV in the binding energy (29% of that one)."], "members": [{"member": "O in place of one Se of the upper face", "r²SCAN+rVV10": 3.85, "HSE06+rVV10": 3.8, "rev-vdW-DF2": 3.96, "RPBE": 3.95}, {"member": "no defect", "r²SCAN+rVV10": 3.45, "HSE06+rVV10": 3.42, "rev-vdW-DF2": 3.72, "RPBE": 3.87}, {"member": "one Se vacancy in the upper face", "note": "In r²SCAN+rVV10 the cell's moment is 3 μB at the upper landing and 1 at the top, so the barrier assumes that the spin changes freely on the way.", "r²SCAN+rVV10": 4.05, "HSE06+rVV10": 4.24, "rev-vdW-DF2": 3.92, "RPBE": 4.0}, {"member": "one W vacancy", "note": "From above the atom relaxes as far as it does from below, so no barrier was found on the way in. What holds it back is the depth of its minimum. Another drop stopped further out, at a height of 3.6 Å and 2.3 eV higher in r²SCAN+rVV10, and the hop in from there wasn't climbed. From below, another drop stopped further out, at a height of -3.6 Å and 2.3 eV higher in r²SCAN+rVV10, and the hop in from there wasn't climbed. In r²SCAN+rVV10 the opening holds the atom 4.0 eV more tightly than the perfect sheet does, so getting away costs more than passing.", "r²SCAN+rVV10": 0.0}, {"member": "two Se vacancies, one in each face and as close as they can be", "r²SCAN+rVV10": 2.23, "HSE06+rVV10": 2.2, "rev-vdW-DF2": 2.5, "RPBE": 2.68}, {"member": "two neighbouring Se vacancies in the upper face", "r²SCAN+rVV10": 3.44, "HSE06+rVV10": 3.71, "rev-vdW-DF2": 3.36, "RPBE": 3.15}, {"member": "a vacancy of one W and three of its Se neighbours (cut from the upper face)", "note": "A trap lies on the path, out of which the atom has to climb about 0.8 eV in r²SCAN+rVV10, more than the barrier from above. On the way from below the atom meets a trap, out of which it has to climb about 1.0 eV in r²SCAN+rVV10, more than the barrier from that side. In r²SCAN+rVV10 the opening holds the atom 2.2 eV more tightly than the perfect sheet does, so getting away costs more than passing.", "r²SCAN+rVV10": 0.39, "HSE06+rVV10": 0.35, "rev-vdW-DF2": 0.42, "RPBE": 0.52}, {"member": "two neighbouring empty Se columns", "note": "In r²SCAN+rVV10 the opening holds the atom 1.8 eV more tightly than the perfect sheet does, so getting away costs more than passing.", "r²SCAN+rVV10": 0.55, "HSE06+rVV10": 0.5, "rev-vdW-DF2": 0.98, "RPBE": 1.27}, {"member": "a vacancy of one W and all its six Se neighbours", "note": "From above the atom relaxes as far as it does from below, so no barrier was found on the way in. What holds it back is the depth of its minimum. In r²SCAN+rVV10 the opening holds the atom 4.7 eV more tightly than the perfect sheet does, so getting away costs more than passing. ", "r²SCAN+rVV10": 0.0}], "agreement": {"margin": 0.1, "all methods": {"on_each_member's_sign": {"agree": 7, "disagree": 0}, "on_each_pair's_order": {"agree": 17, "disagree": 1, "too_close_to_tell": 3}}, "HSE06+rVV10 against r²SCAN+rVV10": {"on_each_member's_sign": {"agree": 7, "disagree": 0}, "on_each_pair's_order": {"agree": 19, "disagree": 0, "too_close_to_tell": 2}, "mean_difference": 0.0371, "mean_absolute_difference_as_percent_of_the_mean_size": 3.7, "mean_absolute_difference_in_changes_between_members_as_percent_of_their_mean_size": 7.7}, "rev-vdW-DF2 against r²SCAN+rVV10": {"on_each_member's_sign": {"agree": 7, "disagree": 0}, "on_each_pair's_order": {"agree": 19, "disagree": 0, "too_close_to_tell": 2}, "mean_difference": 0.129, "mean_absolute_difference_as_percent_of_the_mean_size": 7.3, "mean_absolute_difference_in_changes_between_members_as_percent_of_their_mean_size": 13.9}, "RPBE against r²SCAN+rVV10": {"on_each_member's_sign": {"agree": 7, "disagree": 0}, "on_each_pair's_order": {"agree": 18, "disagree": 0, "too_close_to_tell": 3}, "mean_difference": 0.211, "mean_absolute_difference_as_percent_of_the_mean_size": 12.0, "mean_absolute_difference_in_changes_between_members_as_percent_of_their_mean_size": 23.1}}}, {"quantity": "the atom's binding energy in the deepest minimum that was found at the opening with the sheet's atoms in their places, from the free atom (positive where it binds), in eV", "methods_and_checks": ["Plane-wave PAW DFT in our DFT code, on a neutral, free-standing sheet. r²SCAN+rVV10 (in TaS₂ and NbS₂, rev-vdW-DF2) relaxed the minima and paths, which the learned potential PET-MAD-S 1.6 proposed, and the other functionals are single points at its structures. The barriers are unchecked, as we found no measured one for a metal's passage through a known opening. Against related measurements, mostly on supported sheets or bulk crystals, r²SCAN+rVV10 missed two of our marks. Taking a top under the free atom's energy plus 0.3 eV as passable, it gave 4 of 5 reported outcomes (3 of them inferred with DFT's help), but not the only one that was blocked, Au at bilayer silica. For K on graphene it gave a binding 46% (0.46 eV) stronger, and a height just over 7% lower, than those on graphite, against marks of 25% and 7%. It met our marks on 6 bond lengths in graphene's holes (1.2% off on average; 4 are EXAFS fits of N-doped carbon powders) and on adatoms' sites and magnetism (5 of 6 right, but not Co's site). The search can miss a lower path or minimum. A second one, with other random starts and twice the effort, moved 5 of 58 random cases' barriers by over 0.1 eV: one down by 0.4 eV (53%), and four up by 8 to 14%. Another learned potential led DFT to a barrier over 0.1 eV lower in 2 of 27 (by 4 to 5%), and to such a deeper minimum in 1 of 28 (by 7% of its binding). Cells about twice as large moved 10 barriers by 0.05 eV on average (1.5% of their mean, but 45% of the smallest), and their binding energies by up to 7%, though the cases that depend most on the k-mesh weren't among them. In 4 cases VASP, on the same structures, differed by up to 0.02 eV in the barrier (at most 8%) and up to 0.13 eV in the binding energy (29% of that one)."], "members": [{"member": "O in place of one Se of the upper face", "r²SCAN+rVV10": 1.36, "HSE06+rVV10": 1.41, "rev-vdW-DF2": 1.21, "RPBE": 0.48}, {"member": "no defect", "r²SCAN+rVV10": 0.93, "HSE06+rVV10": 0.93, "rev-vdW-DF2": 0.96, "RPBE": 0.47}, {"member": "one Se vacancy in the upper face", "r²SCAN+rVV10": 2.35, "HSE06+rVV10": 2.55, "rev-vdW-DF2": 1.87, "RPBE": 1.27}, {"member": "one W vacancy", "r²SCAN+rVV10": 4.96, "HSE06+rVV10": 5.52, "rev-vdW-DF2": 4.16, "RPBE": 3.59}, {"member": "two Se vacancies, one in each face and as close as they can be", "r²SCAN+rVV10": 2.21, "HSE06+rVV10": 2.38, "rev-vdW-DF2": 2.11, "RPBE": 1.51}, {"member": "two neighbouring Se vacancies in the upper face", "r²SCAN+rVV10": 2.44, "HSE06+rVV10": 2.7, "rev-vdW-DF2": 2.07, "RPBE": 1.33}, {"member": "a vacancy of one W and three of its Se neighbours (cut from the upper face)", "r²SCAN+rVV10": 3.16, "HSE06+rVV10": 3.3, "rev-vdW-DF2": 2.81, "RPBE": 2.32}, {"member": "two neighbouring empty Se columns", "r²SCAN+rVV10": 2.7, "HSE06+rVV10": 2.99, "rev-vdW-DF2": 2.21, "RPBE": 1.46}, {"member": "a vacancy of one W and all its six Se neighbours", "r²SCAN+rVV10": 5.58, "HSE06+rVV10": 5.63, "rev-vdW-DF2": 5.25, "RPBE": 4.85}], "agreement": {"margin": 0.1, "all methods": {"on_each_member's_sign": {"agree": 9, "disagree": 0}, "on_each_pair's_order": {"agree": 31, "disagree": 2, "too_close_to_tell": 3}}, "HSE06+rVV10 against r²SCAN+rVV10": {"on_each_member's_sign": {"agree": 9, "disagree": 0}, "on_each_pair's_order": {"agree": 35, "disagree": 0, "too_close_to_tell": 1}, "mean_difference": 0.191, "mean_absolute_difference_as_percent_of_the_mean_size": 6.7, "mean_absolute_difference_in_changes_between_members_as_percent_of_their_mean_size": 10.9}, "rev-vdW-DF2 against r²SCAN+rVV10": {"on_each_member's_sign": {"agree": 9, "disagree": 0}, "on_each_pair's_order": {"agree": 32, "disagree": 1, "too_close_to_tell": 3}, "mean_difference": -0.338, "mean_absolute_difference_as_percent_of_the_mean_size": 12.1, "mean_absolute_difference_in_changes_between_members_as_percent_of_their_mean_size": 16.4}, "RPBE against r²SCAN+rVV10": {"on_each_member's_sign": {"agree": 9, "disagree": 0}, "on_each_pair's_order": {"agree": 31, "disagree": 2, "too_close_to_tell": 3}, "mean_difference": -0.934, "mean_absolute_difference_as_percent_of_the_mean_size": 32.7, "mean_absolute_difference_in_changes_between_members_as_percent_of_their_mean_size": 19.8}}}]}